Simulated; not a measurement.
{"formula": "MgMn2S4", "space_group": "Imma", "property": "electric field gradients and quadrupole couplings", "method": {"name": "r²SCAN", "program": "dft", "known_error": "In our tests on 74 crystals, none a known magnet or with a U, 83 quadrupole couplings lay typically 10% from the measured ones, but small ones can be far off, and in four salts with nearly degenerate d orbitals Fe's Mössbauer splittings were mostly 1.6 to 3 times too large."}, "notes": ["The gradients are for atoms at rest. Vzz is the tensor's principal value of largest size. A coupling is the size of eQVzz/h, for the isotope's tabulated quadrupole moment Q (Stone, IAEA, INDC(NDS)-0833, 2021). A site's number counts its element's sites in the structure's order.", "The remaining notes are on the crystal's structure and ground state.", "r²SCAN can choose the wrong magnetic order, or give one to a crystal that really has none."], "caution": "Some of these results are doubtful; see the notes after them.", "structure": {"cell": {"a": 7.069, "b": 7.352, "c": 10.174}, "sites": [["Mg", "4a", 0, 0, 0], ["Mn", "4b", 0, 0, 0.5], ["Mn", "4c", 0.25, 0.25, 0.25], ["S", "8h", 0, 0.0316, 0.2507], ["S", "8i", 0.2489, 0.25, 0.4839]], "relaxed_in": "r²SCAN", "starting_structure": "a calculated one from the Materials Project"}, "values": {"sites": {"Mg": {"Vzz_1e21_V_per_m2": -0.32, "asymmetry": 0.31, "isotope": "25Mg", "quadrupole_coupling_size_MHz": 1.56, "highest_NQR_line_MHz": 0.458}, "Mn1": {"Vzz_1e21_V_per_m2": -1.07, "asymmetry": 0.26, "Vzz_axis": "at 47° to its shortest bond (to S)", "isotope": "55Mn", "quadrupole_coupling_size_MHz": 8.5, "highest_NQR_line_MHz": 2.52}, "Mn2": {"Vzz_1e21_V_per_m2": -0.68, "asymmetry": 0.97, "Vzz_axis": "towards a neighbouring S", "isotope": "55Mn", "quadrupole_coupling_size_MHz": 5.41, "highest_NQR_line_MHz": 1.44}, "S1": {"Vzz_1e21_V_per_m2": -7.65, "asymmetry": 0.23, "isotope": "33S", "quadrupole_coupling_size_MHz": 12.8, "highest_NQR_line_MHz": 6.48}, "S2": {"Vzz_1e21_V_per_m2": 6.46, "asymmetry": 0.34, "isotope": "33S", "quadrupole_coupling_size_MHz": 10.8, "highest_NQR_line_MHz": 5.52}}}, "ground_state": {"method": "r²SCAN", "program": "dft", "energy_above_hull_meV_per_atom": 42, "magnetic_order": "antiferromagnetic"}, "notes_on_the_results": {"notes": ["By Löwdin's projections, Mn1's d orbitals hold 5.35 electrons, and dxy + dx²−y² − (dxz + dyz)/2 − dz² is −0.01, with z along the axis of Vzz; Mn2's d orbitals hold 5.36 electrons, and dxy + dx²−y² − (dxz + dyz)/2 − dz² is −0.02, with z along the axis of Vzz. These counts move charge from anions to cations, so they compare only between sites with like neighbours, and to about 0.03 electron. A positive imbalance makes Vzz more positive, but uneven p orbitals, which aren't counted, often outweigh it.", "The gradients are those of the magnetic state, whose order, uneven filling of the orbitals or slight distortion can give a site a gradient or an asymmetry that the structure's symmetry forbids. Where it makes a site's atoms differ, the largest is given. Vzz runs from −7.65 to −6.66 at S1. An NQR line leaves out the hyperfine field of that order, which would split it.", "Where the asymmetry is near 1, Vzz's sign and axis say little.", "The remaining notes are on the crystal's structure and ground state.", "The crystal's relaxation began in space group C2/m with 14 atoms in the primitive cell, and ended within 0.03 Å of the higher symmetry of space group Imma.", "Learned potentials relaxed some other structures of this formula and put them higher, and DFT didn't calculate them, so one may still be lower.", "In its magnetic order, a distortion shifts atoms by up to 0.05 Å, which is averaged out in the structure that is given.", "Calculated moments can open a gap as narrow as this crystal's in one that is really a metal, as r²SCAN's do in TaSe₂, though a real gap may also be wider."]}, "run_times": {"this_property": ["r²SCAN single point with electric field gradients (28 atoms, 192 k-points, spin-polarised): 3.0 min on 16 vCPUs (AMD EPYC).", "r²SCAN single point (28 atoms, 192 k-points, spin-polarised): 3.1 min on 16 vCPUs (AMD EPYC).", "Together these used 99 vCPU-minutes."]}}